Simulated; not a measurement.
{"formula": "FeIr", "space_group": "I4_1/amd", "property": "magnetocrystalline anisotropy and orbital moments", "method": {"name": "r²SCAN with spin–orbit coupling, in the projected form, by second variation, summed by tetrahedra", "program": "dft", "known_error": "On 20 ferromagnetic metals in our tests, given their measured structures and orders, it had the measured easy direction for 16 and the anisotropy constant within a factor of two for 10, but another order can reverse its sign. r²SCAN has no unique form for spins that can tilt. On 60 random magnets with small cells, in the DFT code but with smearing, older PAW data and coarser k-meshes, the spin–orbit part in its multicollinear form, which we trust less, differed from the projected form's by a median of 21%, and had the other sign for 6. In the projected form, second variation came within 10% of self-consistent runs for 56 of the 58 of those that had both."}, "notes": ["With so heavy an element, second variation can be a third off a self-consistent result.", "The anisotropy is for 0 K, and includes the dipolar energy. We haven't tested the orbital moments against measurements.", "The remaining notes are on the crystal's structure and ground state.", "r²SCAN puts the magnetic metals Cr, Fe and Co too low in energy beside many of their compounds, so one that has been made can seem unstable, most of all where that element is among its competing phases.", "r²SCAN can give a metal moments that are too large, or that the real one lacks, and can choose the wrong order."], "caution": "The crystal's structure or ground state is in some doubt; see the notes after the results.", "structure": {"origin_choice": 2, "cell": {"a": 3.683, "c": 7.801}, "sites": [["Fe", "4a", 0, 0.75, 0.125], ["Ir", "4b", 0, 0.25, 0.375]], "relaxed_in": "r²SCAN", "starting_structure": "a calculated one from the Alexandria database"}, "values": {"anisotropy_constant_MJ_per_m3": 8.5, "anisotropy_energy_meV_per_magnetic_atom": 1.4, "easy_axis": "[0 1 −0.60]", "hard_axis": "[0 1 0.37]", "direction_is_clear_of_the_k_point_error": true, "orbital_moments_μB": {"spins along [0 1 −0.60]": {"Fe": 0.091, "Ir": 0.058}, "spins along a": {"Fe": 0.09, "Ir": 0.036}}}, "ground_state": {"method": "r²SCAN", "program": "dft", "energy_above_hull_meV_per_atom": 104, "magnetic_order": "antiferromagnetic"}, "notes_on_the_results": {"notes": ["In the calculated order, spins are opposed in 3/4 of the Fe–Fe pairs at 2.68 Å and in half at 3.68 Å. The real crystal's pattern can be another.", "Spin–orbit coupling is added to the collinear state by second variation. In r²SCAN the spin moments within atomic spheres are Fe ±3.05, Ir ±0.15 μB.", "The easiest direction is [0 1 −0.60]. Spins along a cost 1.40 meV per magnetic atom more, and along [0 1 0.37], the hardest, 3.84. The barrier between the first two is K = 8.50 MJ/m³, to within about 0.26 from the k-points and how they are summed. The order has less symmetry than the crystal, and this is for the domain whose spins are reversed by the shortest step along b and kept by that along a.", "In meV per magnetic atom, the energy along a less that along [0 1 −0.60] is made of +1.37 from spin–orbit coupling in second variation with smearing, +0.02 from removing the smearing and +0.02 from the dipolar fields between the atoms (without a sample's shape). Half the change in each element's spin–orbit energy is Fe +0.02, Ir +0.89. That splits what two elements cause together equally between them, and would add up to the first part if second order were exact.", "Orbital moments are means over a site's atoms, projected on orthogonalised (Löwdin) atomic orbitals, in second variation, and positive where parallel to the atom's spin.", "The dipolar part is summed over the spin density of the run without spin–orbit coupling. It leaves out each atom's field on itself, taking an atom to be all the points that lie nearest to it.", "In its projected form, r²SCAN sees the spin density only along the direction that is being tested, so a tilt of the spins away from that direction has no exchange field.", "The finest k-mesh has 3,200 points. The directions' energies are summed on it by tetrahedra, which have no smearing but converge more slowly with the k-mesh. The density, the spin and orbital moments and the elements' shares have a Gaussian smearing of 0.1 eV. The PAW data and the cutoff, of 627 eV, are the defaults of the DFT code.", "The remaining notes are on the crystal's structure and ground state.", "The crystal lies 104 meV per atom above another structure of this formula, one built by analogy with a form of FeRh, in space group Pm-3m.", "In its magnetic order, a distortion strains the crystal by up to 1.1% and shifts atoms by up to 0.02 Å, which is averaged out in the structure that is given."]}, "run_times": {"this_property": ["r²SCAN single point (8 atoms, 400 k-points, spin-polarised): 15 s on 8 vCPUs (Intel Xeon).", "NumPy and SciPy, dipolar sum over the spin density: 2 s on 8 vCPUs (Intel Xeon).", "r²SCAN single point with force-theorem magnetic anisotropy, continued from the converged state (8 atoms, 400 k-points, 3,200-point k-mesh for the non-self-consistent bands, spin-polarised): 4.7 min on 8 vCPUs (Intel Xeon).", "Together these used 40 vCPU-minutes."]}}